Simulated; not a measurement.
{"material": "amorphous SiO₂/largely crystalline HfO₂ with an oxide layer of Ti", "family": "dipole layers between amorphous silica and largely crystalline hafnia", "design": {"dopant": "Ti", "codopant": null, "share": 50}, "added_cations_1e14_per_cm2": {"Ti": 7.26}, "method": "Learned potentials made this structure. NEP89 quenched the two films, and PET-MAD relaxed them, and then, with every mass set to 25 u, melted the middle of the stack at 5000 K, held it at 3200 K for 4.5 ps, cooled it to 1400 K in 9 ps and then to 100 K, and relaxed it. r²SCAN at 500 eV (PAW, Γ point, dipole correction) then relaxed it for up to 12 steps, towards 0.12 eV/Å. Atoms tagged 0 stayed where the potentials put them, and those tagged 2 moved as one body. The undoped stacks' and crystalline oxides' values were calculated beforehand in the DFT code, with the same PAW files. A threshold shift is the vacuum step of a blank, which is the same stack with a layer of HfO₂, less this stack's.", "check_against_measurements": "This method missed its check: for six elements, differences between mean shifts were 0.32 V off, where 0.25 was allowed and predicting no change gives 0.44. That supports a large change's direction, and not its size. The other quantities are unchecked. Measured with Ti alone, in other stacks: about +0.25 V for 1 nm of its oxide (Maeng et al., Applied Physics Letters 96, 082905, 2010).", "limits": "There is no silicon channel, gate metal or fixed charge, and the layer was put at the interface by hand. The potentials have no explicit long-range electrostatics. PET-MAD's energies favour large dipoles more than r²SCAN's do, so it probably exaggerates differences between layers. The slab's free faces can set its gap. The melt's height is fixed by an assumed volume for each oxide, which the added thickness mostly repeats.", "note": "This is one small glass. Its step scatters from glass to glass by 0.6 to 1.2 V, depending on the layer, so only the mean of many is a prediction. A state's shares are as the DFT code divides it among the atoms, and another division would give other shares.", "zero_of_the_shifts": "The blank only adds HfO₂ to HfO₂, which should shift nothing, yet its vacuum step lies 0.26 ± 0.05 V from that of the stack with no layer, for an unknown cause. So the zero of these shifts is unsure by about that much, and those from the blank were mostly more negative than the measured ones. This layer's mean shift is negative from the blank and positive from the stack with no layer, so the calculation doesn't show which way it moves a threshold.", "threshold_shift_of_all_cells_V": {"mean": -0.029, "standard_error": 0.062, "cells": 127, "mean_from_the_stack_with_no_layer": 0.234}, "r2SCAN": {"vacuum_step_hafnia_less_silica_eV": -2.359, "slab_gap_eV": 3.066, "highest_filled_state_shares": {"O": 0.95, "Si": 0.03, "Hf": 0.0, "Ti": 0.01}, "lowest_empty_state_shares": {"O": 0.21, "Si": 0.0, "Hf": 0.04, "Ti": 0.75}, "threshold_shift_V": 0.737, "largest_force_left_eV_per_angstrom": 0.116, "dopants": {"Ti": {"effective_coordination_number": 4.29, "oxygen_bond_angstrom": 1.865, "share_of_its_oxygens_on_Si": 0.47, "share_of_its_oxygens_on_Hf": 0.5}}, "Si_O_Si_bridges": 39, "oxygens_on_one_Si": 18, "O_O_bonds": 0}, "structure_from_the_learned_potentials": {"cell_angstrom": [10.5, 10.5, 29.0], "elements": "O Si O Si O O O Si Si Si Si O O O O O O O Si O O O O O O O O Si Si O O O Si Si Si Si O O O O O Si O Si Si O O Si O O O Si Si Si O O Si O O O O O O O O O O Si Si O O Si O O O O Hf O Hf O Hf O O O O O O O Hf O O O O Hf O Hf Hf Hf Hf Hf O O O O O O O O Hf Hf O O O O O O O O Hf Hf O O Hf O Hf O O Hf O Hf O Hf O O Hf O Hf O Hf Hf O Hf O O O O Ti O O O O O O Ti O Ti Ti O O O Ti O O Ti O Ti Ti O", "tags": "111000110111011110001100110111010010110011110001111000000001000001000001122112111111121221121221221122221211112111222112122222222112112122121122111111111111111111111111", "positions_angstrom": [[9.495, 4.408, 12.443], [9.263, 2.251, 16.046], [8.502, 0.933, 10.13], [8.991, 2.382, 6.418], [5.299, 9.043, 7.318], [9.316, 6.219, 5.332], [5.47, 9.668, 19.973], [8.678, 0.453, 11.681], [4.609, 7.704, 7.901], [2.206, 4.983, 11.51], [5.899, 2.677, 11.561], [1.733, 9.86, 9.923], [9.418, 9.768, 7.68], [8.666, 1.733, 12.658], [6.903, 5.549, 9.581], [3.288, 6.045, 12.105], [4.355, 5.23, 9.523], [3.86, 3.095, 8.206], [1.38, 1.75, 6.777], [6.755, 5.609, 5.325], [7.771, 7.549, 18.718], [4.945, 7.656, 9.474], [10.026, 8.776, 5.331], [5.055, 3.831, 6.066], [4.449, 3.358, 11.639], [10.203, 10.456, 11.689], [8.08, 2.36, 7.772], [5.518, 6.209, 10.025], [9.858, 5.656, 11.502], [9.373, 6.995, 12.283], [10.437, 7.407, 7.53], [6.493, 2.514, 10.048], [5.292, 5.45, 5.999], [2.692, 6.386, 6.35], [2.536, 0.687, 9.461], [8.342, 5.941, 8.958], [5.772, 6.506, 11.597], [9.424, 5.394, 9.97], [0.071, 2.704, 6.691], [8.96, 0.892, 5.714], [2.173, 4.264, 10.011], [0.063, 7.667, 13.187], [1.99, 3.73, 12.538], [0.63, 9.353, 10.969], [9.948, 10.167, 6.182], [8.339, 5.241, 7.517], [8.464, 3.611, 5.499], [7.448, 1.579, 9.09], [7.541, 9.928, 12.284], [1.122, 8.486, 12.235], [4.625, 9.039, 12.192], [4.161, 2.634, 6.684], [5.199, 0.071, 7.833], [8.218, 5.172, 5.898], [0.951, 0.298, 6.179], [2.693, 2.35, 6.012], [10.4, 7.28, 5.899], [2.547, 5.174, 7.443], [3.906, 0.121, 8.811], [10.202, 8.473, 9.99], [8.208, 7.57, 8.799], [5.4, 6.366, 7.366], [3.919, 6.022, 5.315], [6.625, 0.3, 8.54], [1.715, 1.569, 8.341], [2.694, 1.44, 10.87], [4.995, 1.237, 6.706], [9.597, 8.398, 8.53], [3.162, 4.442, 8.77], [3.12, 7.67, 7.244], [1.366, 6.71, 5.498], [2.092, 6.374, 15.01], [5.476, 8.272, 17.807], [1.842, 9.747, 23.68], [1.844, 6.25, 23.685], [0.791, 1.188, 18.281], [3.906, 4.388, 19.563], [1.841, 2.747, 23.681], [4.812, 8.08, 15.743], [2.869, 2.766, 16.461], [9.596, 1.148, 19.498], [2.832, 8.005, 17.902], [0.485, 4.445, 18.259], [5.417, 6.299, 19.867], [3.138, 7.649, 14.817], [4.248, 4.5, 21.671], [3.14, 5.097, 14.985], [9.497, 4.505, 21.67], [2.993, 7.998, 23.256], [7.866, 4.744, 18.334], [0.19, 9.859, 19.991], [9.501, 7.997, 21.672], [0.295, 8.047, 18.253], [2.99, 0.998, 23.253], [6.768, 1.0, 21.868], [6.41, 6.184, 18.124], [0.407, 9.748, 22.151], [5.658, 6.249, 22.156], [4.048, 8.06, 19.533], [9.4, 8.199, 19.61], [9.494, 1.004, 21.668], [1.522, 4.5, 21.866], [9.534, 9.752, 23.619], [9.532, 2.752, 23.621], [10.321, 6.253, 19.976], [9.535, 6.249, 23.627], [8.237, 10.025, 19.407], [5.744, 7.611, 14.094], [1.593, 9.73, 18.144], [1.456, 6.324, 18.3], [6.772, 4.501, 21.865], [2.962, 2.616, 19.248], [5.418, 2.667, 20.012], [6.795, 3.626, 12.517], [4.244, 0.999, 21.671], [7.095, 6.249, 23.684], [4.285, 9.75, 23.629], [5.274, 6.137, 16.413], [4.202, 0.888, 19.407], [8.239, 1.0, 23.253], [2.929, 9.805, 19.79], [4.285, 6.247, 23.624], [8.244, 7.998, 23.255], [1.527, 7.999, 21.865], [2.99, 4.497, 23.255], [7.091, 2.751, 23.682], [6.775, 7.998, 21.867], [5.654, 2.75, 22.155], [7.093, 9.748, 23.682], [9.465, 4.368, 19.583], [8.429, 3.338, 15.171], [5.655, 9.748, 22.156], [0.148, 2.79, 20.116], [8.596, 1.968, 17.544], [0.405, 2.75, 22.152], [5.959, 0.888, 18.081], [8.242, 4.5, 23.254], [1.519, 0.999, 21.864], [4.137, 1.285, 15.749], [0.407, 6.25, 22.155], [5.37, 4.285, 18.119], [6.806, 2.79, 18.412], [4.25, 8.005, 21.674], [4.281, 2.749, 23.623], [8.135, 2.666, 19.882], [1.265, 6.378, 16.358], [4.583, 7.241, 12.685], [9.762, 8.59, 14.245], [7.879, 9.432, 16.759], [3.385, 0.307, 17.442], [2.961, 4.852, 17.772], [0.953, 6.51, 13.886], [5.208, 10.085, 14.977], [6.862, 9.618, 18.23], [2.847, 6.252, 19.858], [3.119, 2.338, 12.377], [9.481, 9.665, 15.668], [3.303, 1.481, 13.983], [5.293, 2.907, 15.928], [0.56, 9.789, 16.404], [5.83, 10.05, 13.021], [0.275, 2.751, 16.27], [5.608, 1.217, 12.308], [4.126, 4.359, 16.334], [0.917, 5.9, 11.351], [8.371, 3.337, 13.313], [1.474, 2.873, 17.652], [9.179, 0.869, 15.199]]}, "structure_after_r2SCAN": {"cell_angstrom": [10.5, 10.5, 29.0], "elements": "O Si O Si O O O Si Si Si Si O O O O O O O Si O O O O O O O O Si Si O O O Si Si Si Si O O O O O Si O Si Si O O Si O O O Si Si Si O O Si O O O O O O O O O O Si Si O O Si O O O O Hf O Hf O Hf O O O O O O O Hf O O O O Hf O Hf Hf Hf Hf Hf O O O O O O O O Hf Hf O O O O O O O O Hf Hf O O Hf O Hf O O Hf O Hf O Hf O O Hf O Hf O Hf Hf O Hf O O O O Ti O O O O O O Ti O Ti Ti O O O Ti O O Ti O Ti Ti O", "tags": "111000110111011110001100110111010010110011110001111000000001000001000001122112111111121221121221221122221211112111222112122222222112112122121122111111111111111111111111", "positions_angstrom": [[9.685, 4.373, 12.358], [9.965, 2.518, 15.83], [8.639, 0.906, 10.031], [8.991, 2.382, 6.418], [5.299, 9.043, 7.318], [9.316, 6.219, 5.332], [6.251, 9.976, 19.686], [8.842, 0.47, 11.581], [4.609, 7.704, 7.901], [2.283, 5.116, 11.452], [6.054, 2.632, 11.65], [1.77, 9.831, 9.817], [9.418, 9.768, 7.68], [8.737, 1.739, 12.577], [6.911, 5.526, 9.577], [3.353, 6.226, 11.953], [4.372, 5.2, 9.536], [3.86, 3.095, 8.206], [1.38, 1.75, 6.777], [6.755, 5.609, 5.325], [8.566, 7.814, 18.4], [4.943, 7.628, 9.476], [10.026, 8.776, 5.331], [5.055, 3.831, 6.066], [4.568, 3.259, 11.66], [10.387, 10.533, 11.654], [8.08, 2.36, 7.772], [5.533, 6.188, 10.038], [9.947, 5.688, 11.474], [9.522, 6.973, 12.384], [10.437, 7.407, 7.53], [6.607, 2.458, 10.122], [5.292, 5.45, 5.999], [2.692, 6.386, 6.35], [2.542, 0.693, 9.438], [8.342, 5.941, 8.958], [5.839, 6.502, 11.605], [9.438, 5.436, 9.974], [0.071, 2.704, 6.691], [8.96, 0.892, 5.714], [2.19, 4.266, 10.023], [0.319, 7.646, 13.126], [2.1, 3.916, 12.544], [0.706, 9.366, 10.902], [9.948, 10.167, 6.182], [8.339, 5.241, 7.517], [8.464, 3.611, 5.499], [7.496, 1.551, 9.082], [7.789, 9.852, 12.138], [1.283, 8.498, 12.126], [4.794, 9.164, 11.968], [4.161, 2.634, 6.684], [5.199, 0.071, 7.833], [8.218, 5.172, 5.898], [0.951, 0.298, 6.179], [2.693, 2.35, 6.012], [10.4, 7.28, 5.899], [2.547, 5.174, 7.443], [3.906, 0.121, 8.811], [10.184, 8.506, 10.003], [8.208, 7.57, 8.799], [5.4, 6.366, 7.366], [3.919, 6.022, 5.315], [6.625, 0.3, 8.54], [1.715, 1.569, 8.341], [2.67, 1.453, 10.847], [4.995, 1.237, 6.706], [9.597, 8.398, 8.53], [3.162, 4.442, 8.77], [3.12, 7.67, 7.244], [1.366, 6.71, 5.498], [2.559, 6.493, 14.735], [6.275, 8.565, 17.513], [2.623, 10.076, 23.386], [2.624, 6.578, 23.39], [1.5, 1.462, 17.97], [4.734, 4.714, 19.237], [2.621, 3.075, 23.386], [5.157, 8.322, 15.629], [3.534, 3.091, 16.299], [10.331, 1.441, 19.233], [3.701, 8.328, 17.445], [1.276, 4.792, 18.057], [6.221, 6.557, 19.511], [3.578, 7.766, 14.426], [5.028, 4.828, 21.376], [3.672, 5.277, 14.708], [10.277, 4.833, 21.375], [3.774, 8.326, 22.962], [8.639, 5.037, 18.053], [0.954, 10.186, 19.711], [10.281, 8.326, 21.377], [1.124, 8.382, 18.023], [3.77, 1.326, 22.959], [7.549, 1.328, 21.573], [7.186, 6.481, 17.751], [1.188, 10.076, 21.857], [6.438, 6.577, 21.861], [4.852, 8.377, 19.217], [10.16, 8.508, 19.32], [10.274, 1.332, 21.374], [2.303, 4.828, 21.572], [10.314, 10.08, 23.325], [10.312, 3.08, 23.326], [11.094, 6.582, 19.706], [10.316, 6.578, 23.332], [8.976, 10.306, 19.21], [6.046, 8.066, 13.828], [2.352, 10.07, 17.856], [2.23, 6.634, 18.063], [7.553, 4.829, 21.57], [3.739, 2.949, 19.007], [6.199, 3.03, 19.722], [6.928, 3.7, 12.524], [5.024, 1.327, 21.376], [7.875, 6.577, 23.389], [5.065, 10.078, 23.334], [5.919, 6.446, 16.093], [4.954, 1.224, 19.111], [9.02, 1.328, 22.958], [3.708, 10.071, 19.483], [5.065, 6.575, 23.33], [9.024, 8.327, 22.96], [2.308, 8.327, 21.57], [3.77, 4.825, 22.96], [7.872, 3.08, 23.387], [7.555, 8.326, 21.572], [6.434, 3.079, 21.86], [7.874, 10.076, 23.387], [10.225, 4.696, 19.314], [8.854, 3.455, 15.108], [6.436, 10.076, 21.861], [0.921, 3.093, 19.798], [9.371, 2.16, 17.349], [1.185, 3.078, 21.857], [6.731, 1.214, 17.839], [9.022, 4.828, 22.96], [2.299, 1.327, 21.57], [4.616, 1.558, 15.388], [1.187, 6.578, 21.86], [6.158, 4.524, 17.707], [7.609, 3.1, 18.164], [5.03, 8.333, 21.379], [5.062, 3.077, 23.329], [8.909, 3.001, 19.649], [1.903, 6.626, 16.163], [4.664, 7.443, 12.573], [10.185, 8.642, 14.234], [8.766, 9.859, 16.593], [4.104, 0.683, 17.228], [3.769, 5.232, 17.524], [1.262, 6.504, 13.782], [5.563, 10.258, 14.92], [7.621, 9.957, 17.976], [3.654, 6.652, 19.58], [3.102, 2.435, 12.305], [10.293, 9.966, 15.446], [3.395, 1.577, 13.888], [5.783, 3.183, 15.348], [1.448, 10.02, 16.057], [6.126, 9.912, 12.943], [0.906, 3.193, 16.075], [5.924, 1.222, 12.482], [4.809, 4.629, 15.98], [0.983, 6.012, 11.235], [8.528, 3.359, 13.248], [2.146, 3.184, 17.449], [10.091, 1.181, 14.922]]}, "run_times": ["melt and quench of 2 cells with the learned potential PET-MAD, 64 runs (168 atoms): 2,288 to 5,323 s each on 4 vCPUs (AMD EPYC, Intel Xeon).", "r²SCAN relaxation, 128 runs (168 atoms): 71 to 881 s each on 16 vCPUs (AMD EPYC, Intel Xeon).", "HSE06 single point, 4 runs (168 atoms): 429 to 846 s each on 16 vCPUs (AMD EPYC, Intel Xeon)."]}